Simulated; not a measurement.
{"formula": "Rb2KSbBr6", "space_group": "P2_1/c", "property": "orbital make-up of the electronic states", "method": {"name": "r²SCAN+rVV10, with Löwdin's projections of the states", "program": "our DFT code", "known_error": "In our tests on 61 crystals, our DFT code and VASP agreed within 0.05 eV on a centre and 1 point on a share nine times in ten, but another choice of orbitals often changes a share by 10 to 60% of itself, and typically moves a centre by 0.1 eV, or by 0.3 for an early metal's d and 0.7 for a metal's p."}, "notes": ["Our DFT code projects the states on free atoms' orbitals, made orthogonal by Löwdin's method, and our own script averages over energy, so counts and shares are approximate.", "A shell's centre is the mean energy of the middle 80% of its filled states, over all its element's atoms, and its marks are the means around their 10% and 90% points. Its count includes its share of the bonds, so a formally empty shell has one too.", "Energies are from the valence-band top, and states are counted down to −17 eV. A shell may have gaps between its marks, so its centre is a mean and needn't be a level. Weight in a distant band can pull a mark far out, and the centre too.", "The shares of the highest filled and the lowest empty state are means over any states that are degenerate with them. Those within 0.3 eV can differ, since a flatter band nearby can outweigh that state.", "The rest of the states lies in shells that aren't named, such as most elements' outer s, or in no orbital, as between the atoms. Most metals' empty p shells aren't projected on, so their neighbours' counts and shares take in part of that weight.", "These states are calculated without spin–orbit coupling, which would split Br 4p, Rb 4p and Sb 5p.", "The remaining notes are on the crystal's structure and ground state.", "The gap of a halide in r²SCAN+rVV10 is typically 25 to 35% too narrow, by our tests.", "With spin–orbit coupling a gap in r²SCAN+rVV10 is usually too narrow, so it needn't be nearer the real one than the gap without."], "values": {"filled_shells": {"Rb 4p": {"electrons_per_atom": 6.0, "centre_eV": -9.64, "lower_mark_eV": -9.7, "upper_mark_eV": -9.6}, "K 3p": {"electrons_per_atom": 6.0, "centre_eV": -12.46, "lower_mark_eV": -12.6, "upper_mark_eV": -12.4}, "Sb 5s": {"electrons_per_atom": 2.0, "centre_eV": -7.29, "lower_mark_eV": -11.1, "upper_mark_eV": -0.1}, "Sb 5p": {"electrons_per_atom": 2.1, "centre_eV": null, "lower_mark_eV": null, "upper_mark_eV": -3.4}, "Br 4p": {"electrons_per_atom": 5.6, "centre_eV": -1.62, "lower_mark_eV": -3.2, "upper_mark_eV": -0.9}}, "shares_within_0.3_eV_of_the_valence_band_top_percent": {"Br 4p": 78, "Sb 5s": 20, "the rest": 2}, "shares_within_0.3_eV_of_the_conduction_band_bottom_percent": {"Sb 5p": 57, "Br 4p": 27, "the rest": 16}, "shares_of_the_highest_filled_state_percent": {"Br 4p": 78, "Sb 5s": 20, "the rest": 2}, "shares_of_the_lowest_empty_state_percent": {"Sb 5p": 57, "Br 4p": 21, "the rest": 22}}, "structure": {"cell": {"a": 7.624, "b": 8.465, "c": 13.573, "beta": 123.5}, "sites": [["Rb", "4e", 0.2141, 0.0922, 0.7523], ["K", "2a", 0, 0, 0], ["Sb", "2d", 0.5, 0, 0.5], ["Br", "4e", 0.1416, 0.1701, 0.4486], ["Br", "4e", 0.2826, 0.7103, 0.4435], ["Br", "4e", 0.3795, 0.0313, 0.2652]], "relaxed_in": "r²SCAN+rVV10", "starting_structure": "a calculated one from the Alexandria database"}, "ground_state": {"method": "r²SCAN+rVV10", "program": "our DFT code", "energy_above_hull_meV_per_atom": 16, "magnetic_order": "none"}, "notes_on_the_results": {"notes": ["Part of Sb 5p lies far down, among the s bands, which pull its lower mark down to −12.5 eV, and can pull its centre too, which comes out at −4.21 eV, so neither is given as a value.", "The highest energy at which Rb 4p holds most of the states is −9.59 eV, and the next band begins 1.10 eV above that. The highest energy at which K 3p holds most of the states is −12.39 eV, and the next band begins 2.65 eV above that."]}, "run_times": {"this_property": ["Our DFT code, r²SCAN+rVV10 single point with density of states (20 atoms, 36 k-points, 280-point k-mesh for the density of states): 2.0 min on 16 vCPUs (Intel Xeon)."]}}